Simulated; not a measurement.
{"material": "amorphous SiO₂/largely crystalline HfO₂ with an oxide layer of 75% Sc and 25% P", "family": "dipole layers between amorphous silica and largely crystalline hafnia", "design": {"dopant": "P", "codopant": "Sc", "share": 75}, "added_cations_1e14_per_cm2": {"P": 1.81, "Sc": 5.44}, "method": "Learned potentials made this structure. NEP89 quenched the two films, and PET-MAD relaxed them, and then, with every mass set to 25 u, melted the middle of the stack at 5000 K, held it at 3200 K for 4.5 ps, cooled it to 1400 K in 9 ps and then to 100 K, and relaxed it. r²SCAN at 500 eV (PAW, Γ point, dipole correction) then relaxed it for up to 12 steps, towards 0.12 eV/Å. Atoms tagged 0 stayed where the potentials put them, and those tagged 2 moved as one body. The undoped stacks' and crystalline oxides' values were calculated beforehand in the DFT code, with the same PAW files. A threshold shift is the vacuum step of a blank, which is the same stack with a layer of HfO₂, less this stack's. In trials with P alone, no chain of bonds joined the silica to the hafnia in 3 of 16 cells. The shift of such a cell is that of two separate faces with the oxide between them, and not of a bonded gate stack.", "check_against_measurements": "This method missed its check: for six elements, differences between mean shifts were 0.32 V off, where 0.25 was allowed and predicting no change gives 0.44. That supports a large change's direction, and not its size. The other quantities are unchecked. No measured shift was compared for P. Measured with Sc alone, in other stacks: −0.05 V for a whole film of its oxide, with fixed charge taken out (Adachi et al., ECS Transactions 11(4), 157, 2007).", "limits": "There is no silicon channel, gate metal or fixed charge, and the layer was put at the interface by hand. The potentials have no explicit long-range electrostatics. PET-MAD's energies favour large dipoles more than r²SCAN's do, so it probably exaggerates differences between layers. The slab's free faces can set its gap. The melt's height is fixed by an assumed volume for each oxide, which the added thickness mostly repeats.", "note": "This is one small glass. Its step scatters from glass to glass by 0.6 to 1.2 V, depending on the layer, so only the mean of many is a prediction. A state's shares are as the DFT code divides it among the atoms, and another division would give other shares.", "zero_of_the_shifts": "The blank only adds HfO₂ to HfO₂, which should shift nothing, yet its vacuum step lies 0.26 ± 0.05 V from that of the stack with no layer, for an unknown cause. So the zero of these shifts is unsure by about that much, and those from the blank were mostly more negative than the measured ones. This layer's mean shift is negative from the blank and positive from the stack with no layer, so the calculation doesn't show which way it moves a threshold.", "threshold_shift_of_all_cells_V": {"mean": -0.219, "standard_error": 0.077, "cells": 128, "mean_from_the_stack_with_no_layer": 0.046}, "r2SCAN": {"vacuum_step_hafnia_less_silica_eV": -1.116, "slab_gap_eV": 3.846, "highest_filled_state_shares": {"O": 0.96, "Si": 0.0, "Hf": 0.04, "Sc": 0.0, "P": 0.0}, "lowest_empty_state_shares": {"O": 0.3, "Si": 0.0, "Hf": 0.3, "Sc": 0.39, "P": 0.0}, "threshold_shift_V": -0.267, "largest_force_left_eV_per_angstrom": 0.032, "dopants": {"P": {"effective_coordination_number": 3.99, "oxygen_bond_angstrom": 1.535, "share_of_its_oxygens_on_Si": 0.0, "share_of_its_oxygens_on_Hf": 0.75}, "Sc": {"effective_coordination_number": 4.52, "oxygen_bond_angstrom": 2.06, "share_of_its_oxygens_on_Si": 0.39, "share_of_its_oxygens_on_Hf": 0.48}}, "Si_O_Si_bridges": 44, "oxygens_on_one_Si": 8, "O_O_bonds": 0}, "structure_from_the_learned_potentials": {"cell_angstrom": [10.5, 10.5, 29.0], "elements": "O O O O O O O O Si O Si O O O Si O Si O O Si O Si O O Si Si Si O O O Si O O O Si O Si O O O Si O O O O O O O O Si Si Si Si O Si O O O O Si O O Si O Si O Si O O O Si Si Hf O O Hf Hf O O O O Hf O O O O O Hf O Hf O O O O Hf O O Hf O Hf O Hf O O O O O O Hf O O O O Hf Hf Hf O Hf O O Hf O O O Hf O Hf O O O Hf Hf O O Hf O Hf O O O Hf O Hf O Sc O O O P Sc O O O P O Sc O Sc Sc O O O O Sc O O", "tags": "0010101011011011001010000001111001010101011010001010001011110011101010112121222212122121111211212112121222112222121121221121221221221121111212111111111111111111111111", "positions_angstrom": [[5.346, 7.885, 5.489], [6.791, 5.822, 5.89], [9.428, 10.18, 9.56], [0.037, 2.566, 6.705], [5.536, 7.038, 10.469], [3.437, 4.273, 8.124], [6.468, 6.034, 12.348], [1.665, 0.792, 5.737], [2.97, 9.241, 10.846], [7.11, 0.309, 10.604], [1.586, 2.216, 6.499], [7.108, 4.947, 9.793], [0.171, 8.863, 11.424], [2.336, 8.826, 7.235], [7.727, 10.09, 9.262], [1.655, 3.246, 9.89], [7.77, 0.373, 6.338], [4.191, 5.452, 5.866], [4.644, 4.594, 10.972], [1.474, 7.513, 7.712], [5.622, 2.584, 12.17], [8.383, 5.905, 6.159], [7.542, 0.557, 7.933], [5.347, 9.317, 7.686], [9.937, 8.491, 5.949], [5.214, 8.133, 8.8], [2.143, 9.734, 5.874], [0.429, 3.634, 12.087], [4.84, 8.11, 12.999], [4.189, 8.942, 9.838], [0.278, 10.252, 10.456], [5.153, 6.782, 7.885], [8.458, 3.424, 8.024], [2.989, 1.038, 16.802], [2.932, 2.97, 8.939], [2.974, 10.038, 12.292], [5.375, 6.476, 6.288], [5.985, 0.124, 13.123], [8.534, 5.994, 7.784], [2.47, 7.778, 11.428], [9.028, 3.075, 6.526], [10.055, 10.142, 14.716], [9.637, 4.727, 10.032], [8.937, 9.77, 6.039], [0.298, 6.26, 11.637], [9.098, 7.178, 5.412], [3.725, 9.862, 5.433], [1.899, 6.135, 6.932], [0.598, 1.144, 11.292], [8.52, 4.809, 8.895], [5.983, 7.609, 12.039], [2.922, 4.879, 6.693], [5.168, 9.394, 6.057], [10.449, 7.977, 7.404], [9.073, 0.91, 14.213], [0.84, 8.941, 5.17], [6.98, 8.636, 9.185], [1.792, 9.925, 9.878], [10.097, 2.169, 14.386], [1.407, 2.603, 11.362], [6.382, 10.398, 5.624], [2.355, 1.893, 7.885], [1.0, 7.448, 10.873], [4.143, 2.356, 9.824], [7.219, 10.26, 12.125], [8.192, 1.866, 5.83], [4.358, 2.994, 11.321], [2.261, 3.598, 5.901], [1.292, 7.188, 9.298], [8.988, 4.465, 5.675], [9.986, 4.858, 11.627], [5.987, 5.454, 10.812], [3.971, 2.409, 23.405], [6.755, 7.52, 20.179], [2.682, 4.162, 23.775], [5.712, 7.364, 16.727], [1.305, 4.161, 22.305], [0.183, 9.411, 22.008], [7.963, 5.904, 21.814], [7.957, 9.406, 21.814], [4.263, 1.518, 14.745], [3.967, 9.409, 23.406], [2.22, 9.834, 15.065], [5.436, 5.91, 22.007], [5.121, 7.659, 23.826], [6.702, 4.077, 20.184], [2.709, 9.409, 21.822], [2.965, 4.682, 17.26], [1.671, 9.546, 17.959], [8.789, 7.63, 17.177], [7.707, 1.32, 14.939], [7.927, 7.658, 23.766], [6.714, 0.579, 20.132], [1.098, 4.226, 20.267], [1.304, 7.662, 22.307], [0.891, 7.873, 20.111], [2.676, 0.659, 23.776], [0.284, 9.701, 19.448], [0.745, 4.473, 17.604], [3.973, 5.909, 23.403], [7.083, 5.909, 17.853], [6.556, 4.16, 22.3], [1.499, 0.85, 20.037], [10.368, 7.662, 23.83], [5.123, 4.16, 23.827], [2.679, 7.662, 23.778], [0.391, 5.152, 14.71], [9.443, 6.617, 18.785], [9.216, 9.409, 23.398], [2.713, 5.913, 21.821], [0.185, 2.411, 22.009], [5.432, 9.411, 22.01], [2.675, 3.004, 18.67], [9.218, 2.41, 23.398], [3.561, 9.616, 17.409], [6.079, 9.254, 19.407], [5.119, 0.66, 23.829], [0.445, 2.714, 19.024], [7.926, 0.662, 23.763], [10.366, 0.66, 23.827], [10.339, 3.535, 15.831], [7.43, 7.057, 15.552], [7.929, 4.162, 23.775], [10.467, 7.144, 16.169], [6.549, 0.661, 22.297], [7.96, 2.418, 21.814], [6.542, 4.138, 16.761], [0.188, 5.912, 22.014], [10.37, 4.158, 23.829], [9.562, 1.152, 19.489], [1.302, 0.661, 22.305], [9.217, 5.908, 23.4], [8.533, 4.359, 15.966], [8.78, 4.893, 12.662], [6.552, 7.661, 22.297], [9.175, 3.865, 19.369], [0.888, 5.945, 19.328], [4.645, 8.158, 18.33], [4.388, 0.098, 18.959], [2.711, 2.407, 21.823], [7.831, 5.654, 19.712], [5.433, 2.411, 22.009], [7.831, 2.274, 19.629], [7.037, 2.624, 17.856], [6.124, 2.099, 13.989], [2.668, 6.033, 18.626], [2.899, 2.661, 12.053], [2.395, 3.171, 15.65], [0.988, 6.481, 15.197], [3.368, 1.687, 19.862], [0.223, 1.903, 17.107], [9.716, 9.347, 17.766], [1.153, 7.441, 14.027], [3.541, 2.18, 15.941], [4.84, 5.546, 16.759], [4.279, 9.78, 13.922], [2.304, 6.185, 15.905], [1.159, 9.333, 13.524], [0.715, 0.056, 16.378], [7.074, 8.703, 17.735], [6.346, 4.021, 14.726], [8.616, 0.382, 12.71], [4.56, 3.044, 16.727], [7.72, 5.38, 14.187], [7.253, 8.61, 12.05], [4.704, 8.907, 15.827]]}, "structure_after_r2SCAN": {"cell_angstrom": [10.5, 10.5, 29.0], "elements": "O O O O O O O O Si O Si O O O Si O Si O O Si O Si O O Si Si Si O O O Si O O O Si O Si O O O Si O O O O O O O O Si Si Si Si O Si O O O O Si O O Si O Si O Si O O O Si Si Hf O O Hf Hf O O O O Hf O O O O O Hf O Hf O O O O Hf O O Hf O Hf O Hf O O O O O O Hf O O O O Hf Hf Hf O Hf O O Hf O O O Hf O Hf O O O Hf Hf O O Hf O Hf O O O Hf O Hf O Sc O O O P Sc O O O P O Sc O Sc Sc O O O O Sc O O", "tags": "0010101011011011001010000001111001010101011010001010001011110011101010112121222212122121111211212112121222112222121121221121221221221121111212111111111111111111111111", "positions_angstrom": [[5.346, 7.885, 5.489], [6.791, 5.822, 5.89], [9.429, 10.129, 9.513], [0.037, 2.566, 6.705], [5.53, 7.007, 10.424], [3.437, 4.273, 8.124], [6.46, 5.99, 12.3], [1.665, 0.792, 5.737], [2.978, 9.256, 10.786], [7.127, 0.262, 10.573], [1.586, 2.216, 6.499], [7.114, 4.912, 9.785], [0.18, 8.803, 11.36], [2.336, 8.826, 7.235], [7.732, 10.054, 9.229], [1.66, 3.232, 9.889], [7.77, 0.373, 6.338], [4.191, 5.452, 5.866], [4.632, 4.556, 10.951], [1.474, 7.513, 7.712], [5.648, 2.522, 12.095], [8.383, 5.905, 6.159], [7.542, 0.557, 7.933], [5.347, 9.317, 7.686], [9.937, 8.491, 5.949], [5.214, 8.133, 8.8], [2.143, 9.734, 5.874], [0.421, 3.557, 12.047], [4.846, 8.079, 12.925], [4.224, 8.961, 9.832], [0.278, 10.2, 10.4], [5.153, 6.782, 7.885], [8.458, 3.424, 8.024], [3.152, 0.97, 16.662], [2.932, 2.97, 8.939], [2.991, 10.066, 12.206], [5.375, 6.476, 6.288], [6.058, 0.064, 13.069], [8.534, 5.994, 7.784], [2.504, 7.794, 11.381], [9.028, 3.075, 6.526], [10.118, 10.043, 14.625], [9.69, 4.739, 9.967], [8.937, 9.77, 6.039], [0.419, 6.182, 11.608], [9.098, 7.178, 5.412], [3.725, 9.862, 5.433], [1.899, 6.135, 6.932], [0.618, 1.081, 11.248], [8.52, 4.809, 8.895], [5.995, 7.565, 11.988], [2.922, 4.879, 6.693], [5.168, 9.394, 6.057], [10.449, 7.977, 7.404], [9.158, 0.82, 14.12], [0.84, 8.941, 5.17], [6.987, 8.602, 9.153], [1.784, 9.885, 9.807], [10.203, 2.063, 14.245], [1.422, 2.541, 11.34], [6.382, 10.398, 5.624], [2.355, 1.893, 7.885], [1.045, 7.407, 10.846], [4.142, 2.326, 9.795], [7.272, 10.178, 12.073], [8.192, 1.866, 5.83], [4.365, 2.95, 11.292], [2.261, 3.598, 5.901], [1.322, 7.146, 9.278], [8.988, 4.465, 5.675], [10.056, 4.819, 11.555], [5.971, 5.418, 10.775], [4.247, 2.356, 23.171], [6.995, 7.469, 19.958], [2.958, 4.109, 23.541], [5.867, 7.33, 16.558], [1.581, 4.108, 22.072], [0.459, 9.358, 21.775], [8.239, 5.851, 21.581], [8.233, 9.353, 21.58], [4.355, 1.448, 14.58], [4.243, 9.356, 23.172], [2.3, 9.794, 14.917], [5.712, 5.857, 21.774], [5.397, 7.606, 23.593], [6.929, 4.021, 19.955], [2.985, 9.356, 21.589], [3.141, 4.645, 17.042], [1.831, 9.505, 17.804], [8.953, 7.58, 16.983], [7.807, 1.247, 14.856], [8.203, 7.605, 23.533], [6.95, 0.532, 19.907], [1.336, 4.174, 20.044], [1.58, 7.609, 22.073], [1.104, 7.803, 19.907], [2.952, 0.606, 23.543], [0.472, 9.644, 19.295], [0.919, 4.42, 17.391], [4.249, 5.856, 23.169], [7.278, 5.883, 17.64], [6.832, 4.108, 22.066], [1.735, 0.797, 19.829], [10.644, 7.609, 23.597], [5.399, 4.107, 23.594], [2.955, 7.609, 23.545], [0.545, 5.085, 14.505], [9.626, 6.575, 18.591], [9.492, 9.356, 23.164], [2.989, 5.86, 21.588], [0.461, 2.358, 21.775], [5.708, 9.358, 21.776], [2.866, 2.963, 18.447], [9.494, 2.357, 23.165], [3.72, 9.559, 17.293], [6.275, 9.209, 19.224], [5.395, 0.607, 23.596], [0.661, 2.659, 18.827], [8.202, 0.609, 23.529], [10.642, 0.607, 23.593], [10.494, 3.479, 15.646], [7.565, 7.037, 15.357], [8.205, 4.11, 23.542], [10.623, 7.052, 15.987], [6.825, 0.608, 22.064], [8.236, 2.365, 21.581], [6.714, 4.083, 16.601], [0.464, 5.859, 21.78], [10.646, 4.106, 23.595], [9.787, 1.091, 19.296], [1.578, 0.608, 22.071], [9.493, 5.855, 23.167], [8.691, 4.319, 15.79], [8.813, 4.884, 12.531], [6.828, 7.608, 22.063], [9.4, 3.805, 19.145], [1.064, 5.885, 19.115], [4.835, 8.102, 18.183], [4.6, 0.06, 18.785], [2.987, 2.354, 21.59], [8.027, 5.62, 19.494], [5.709, 2.358, 21.776], [8.059, 2.222, 19.404], [7.211, 2.546, 17.652], [6.227, 2.034, 13.888], [2.83, 6.0, 18.389], [2.913, 2.608, 12.03], [2.529, 3.098, 15.478], [1.14, 6.413, 14.996], [3.588, 1.66, 19.638], [0.384, 1.853, 16.923], [9.896, 9.277, 17.607], [1.278, 7.404, 13.854], [3.67, 2.114, 15.788], [5.018, 5.496, 16.59], [4.311, 9.758, 13.834], [2.471, 6.116, 15.671], [1.213, 9.305, 13.397], [0.824, -0.018, 16.249], [7.248, 8.665, 17.539], [6.478, 3.957, 14.592], [8.689, 0.279, 12.627], [4.717, 2.974, 16.533], [7.809, 5.365, 14.069], [7.291, 8.532, 11.995], [4.812, 8.866, 15.69]]}, "run_times": ["melt and quench of 2 cells with the learned potential PET-MAD, 64 runs (166 atoms): 2,189 to 5,757 s each on 4 vCPUs (AMD EPYC, Intel Xeon).", "r²SCAN relaxation, 128 runs (166 atoms): 149 to 872 s each on 16 vCPUs (AMD EPYC, Intel Xeon).", "HSE06 single point, 4 runs (166 atoms): 520 to 951 s each on 16 vCPUs (AMD EPYC, Intel Xeon)."]}